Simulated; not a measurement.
{"formula": "Sc2PaMoO8", "space_group": "Cmmm", "property": "effective masses", "method": {"name": "r²SCAN without spin–orbit coupling or phonons, as the bare bands' conductivity masses, averaged over each edge's carriers at 300 K", "program": "The DFT code and BoltzTraP2 26.3.1"}, "notes": ["A carrier's mass is the harmonic mean over directions.", "The distance to the next band is the least at one k-point, among the states within 0.1 eV of the edge.", "The masses are averaged over magnetic domains.", "The moments are held in their order, which a real crystal may have lost at 300 K. Another order, even of nearly the same energy, can halve or double a heavy mass.", "Values are capped at 50 mₑ. A heavier mass is only rough, and the interpolation's noise can make it far too light.", "In reality an actinide's 5f bands are much changed by spin–orbit coupling and by correlation, which are left out, so the figures for any edge that is made of them are only a rough guide.", "The remaining notes are on the crystal's structure and ground state.", "Few compounds of Pa have been made, so a missing competing phase is likelier than usual.", "r²SCAN can choose the wrong magnetic order, or give one to a crystal that really has none."], "caution": "Some of these results are doubtful; see the notes after them.", "values": {"electron_mass_mₑ": 8.3, "electron_masses_by_direction_mₑ": {"along a": 6.6, "along b": 8.3, "along c": 11}, "electron_density_of_states_mass_mₑ": 6.4, "effective_density_of_conduction_states_at_300_K_per_cm3": 4.1e+20, "distance_to_the_next_conduction_band_of_its_spin_eV": 0.13, "hole_mass_mₑ": 8.1, "hole_masses_by_direction_mₑ": {"along c": 5.4, "along b": 5.5, "along a": "over 50"}, "hole_density_of_states_mass_mₑ": 9.4, "effective_density_of_valence_states_at_300_K_per_cm3": 7.3e+20, "distance_to_the_next_valence_band_of_its_spin_eV": 1.71}, "structure": {"cell": {"a": 6.746, "b": 6.849, "c": 6.552}, "sites": [["Sc", "4k", 0, 0, 0.2562], ["Pa", "2b", 0.5, 0, 0], ["Mo", "2c", 0.5, 0, 0.5], ["O", "4g", 0.1882, 0, 0], ["O", "4h", 0.2177, 0, 0.5], ["O", "8n", 0, 0.3048, 0.2695]], "relaxed_in": "r²SCAN", "starting_structure": "a calculated one from the Alexandria database"}, "ground_state": {"method": "r²SCAN", "program": "dft", "energy_above_hull_meV_per_atom": 72, "magnetic_order": "antiferromagnetic"}, "notes_on_the_results": {"notes": ["Holes: 5.43 mₑ along c, 5.49 along b and 170 along a, with a harmonic mean of 8.06. Their density-of-states mass, with all bands and valleys, is 9.42 mₑ. At the edge's own wavevector, the next band of its spin lies 2.12 eV lower. Among the states within 0.1 eV of the edge, that vertical distance falls to about 1.71 eV.", "The gap of these bands, 0.78 eV, is well under HSE06's, 2.08, so their edges may be other states than the real ones, or have other shapes.", "The magnetic cell is twice as large as the crystal's primitive cell. That folds the bands, so the next band can be the same one, brought from another wavevector.", "The remaining notes are on the crystal's structure and ground state.", "Without a U, the gap in r²SCAN of a compound with moments on an open d shell can be several times too narrow."], "on_the_method": {"known_error": "We have no test on magnets or on bands as narrow as its electrons' and holes', whose masses depend strongly on the functional, and whose real carriers often hop as small polarons."}}, "run_times": {"this_property": ["r²SCAN single point with band energies, 4 runs (24 atoms, 128 k-points, spin-polarised): from 22 s (bands at 57 k-points) to 69 s (bands at 320 k-points) on 16 vCPUs (AMD EPYC), summing to 3.1 min.", "BoltzTraP2, band interpolation and Boltzmann transport (24 atoms, 8 bands, 299 irreducible k-points): 6 s on 4 vCPUs (Intel Xeon).", "Together these used 50 vCPU-minutes."]}}